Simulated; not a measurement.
{"formula": "TiGeSi", "space_group": "C2/c", "property": "dilute substitutional solute", "of": {"solute": "Nb"}, "method": {"name": "r²SCAN supercell, relaxed in a fixed cell and corrected for its strain", "program": "dft", "known_error": "In pure non-magnetic metals, plain r²SCAN missed 22 measured heats of solution by 0.13 eV on average and up to 0.5, 32 changes of volume by 0.6 Å³ and up to 3.8, with transition metals' the worst, and 18 bindings with a vacancy by 0.07 eV and up to 0.2, and all three heats at saturation were 0.3 to 0.7 eV too high; no compound was checked."}, "notes": ["One atom of Nb took the place of one of Ti or Ge or Si in a supercell of 48 atoms that repeats every 9.8 Å, and the atoms were relaxed in the fixed cell. Each of three unlike sites was calculated.", "No site between the atoms was calculated. Each relaxation kept its starting symmetry, so a lower form with less would have been missed. Zero-point motion and the entropy of vibrations are left out."], "values": {"replaces": "Ti", "heat_of_solution_from_its_element_eV": -1.52, "chemical_potential_of_the_replaced_atom_for_that_heat_from_its_element_eV": -1.54, "heat_of_solution_at_saturation_eV": -0.15, "change_of_volume_Å3_per_solute_atom": 1.4}, "structure": {"cell": {"a": 4.901, "b": 8.438, "c": 4.963, "beta": 119.43}, "sites": [["Ti", "4e", 0, 0.1237, 0.25], ["Ge", "4e", 0, 0.7927, 0.25], ["Si", "4e", 0, 0.4634, 0.25]], "relaxed_in": "r²SCAN", "starting_structure": "an ordered model of a disordered alloy, made by putting other elements into a structure from the Materials Project or the Crystallography Open Database and relaxing it with the learned potential PET-OMat"}, "ground_state": {"method": "r²SCAN", "program": "dft", "energy_above_hull_meV_per_atom": 96, "magnetic_order": "none"}, "notes_on_the_results": {"notes": ["Its heat of solution on Ti is −1.52 eV, counted from bcc Nb (space group Im-3m), so dissolving it gives off heat. That is for the growth of the host that favours the solute most, with a chemical potential, counted from the element at 0 K, of −1.54 eV for Ti, in equilibrium with elemental Ge and solid TiSi₂ from the Materials Project. It would be 0.92 eV on Ge and 0.98 eV on Si, in the growth that favours each. So those differences aren't site preferences. In a growth in which the host is poorest in Ti, the Nb prefers the site of Ti to that of Ge by 2.44 eV. In a growth in which the host is poorest in Ge, the Nb prefers the site of Ti to that of Ge by 2.22 eV. In a growth in which the host is poorest in Si, the Nb prefers the site of Ti to that of Ge by 2.22 eV. At saturation the heat on Ti is −0.15 eV, with chemical potentials, counted from the elements at 0 K, of −1.22 eV for Nb and −1.40 eV for Ti, in equilibrium with elemental Ge, solid NbSi₂ from the Materials Project and solid Ti₃Nb₂Si₄ (structure by analogy). That heat depends on how stable solid Ti₃Nb₂Si₄ really is, for which only a predicted structure was used. With little or no cost even then, it may dissolve far beyond the dilute limit, or form a compound that isn't listed. The host lies 96 meV per atom above its competing phases, which set the chemical potentials. Its own atoms' are on average that much higher, and one element's may be several times that, which would shift the heats.", "Relaxing moves the nearest atoms: 5 Ge by 0.03 Å outwards on average; 5 Si by 0.01 Å outwards on average. By the cell's stress and the host's bulk modulus, each atom of Nb would swell the crystal by 1.4 Å³, or 9% of a mean atom's volume. The Nb has next to no moment.", "The remaining notes are on the crystal's structure and ground state.", "Another structure of this formula, one from Alexandria in space group Cmcm, lies 40 meV per atom below the crystal."]}, "run_times": {"this_property": ["Choice of a supercell: 3 s on 16 vCPUs (AMD EPYC).", "r²SCAN single point, 9 runs: from 8 s (6 atoms, 1,536 k-points) to 2.0 min (48 atoms, 192 k-points) on 16 vCPUs (AMD EPYC), summing to 9.0 min.", "r²SCAN relaxation in a fixed cell, 6 runs (48 atoms, 3×3×3 k-mesh): from 31 s (4 steps) to 52 s (6 steps) on 16 vCPUs (AMD EPYC), summing to 3.9 min.", "Together these used 3.5 vCPU-hours.", "Its runs, timed or not, include those on the perfect crystal, but not any shared ones behind its elements' energies and its competing phases."]}}